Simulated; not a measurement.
{"formula": "K3SrIn3I8", "space_group": "R-3m", "property": "electric field gradients and quadrupole couplings", "method": {"name": "r²SCAN+rVV10", "program": "dft", "known_error": "In our tests on 74 crystals, 83 quadrupole couplings of various elements lay typically 10% from the measured ones, and within 25% four times in five, though small ones can be far off."}, "notes": ["The gradients are for atoms at rest. Vzz is the tensor's principal value of largest size. A coupling is the size of eQVzz/h, for the isotope's tabulated quadrupole moment Q (Stone, IAEA, INDC(NDS)-0833, 2021). A site's number counts its element's sites in the structure's order.", "Spin–orbit coupling is left out, which can move the gradients at and beside In and I. In our tests it moved some heavy elements' by next to nothing, and Bi's in Bi₂Se₃ by over half.", "The remaining notes are on the crystal's structure and ground state.", "The gap of a halide in r²SCAN+rVV10 is typically 25 to 35% too narrow, by our tests."], "caution": "Some of these results are doubtful; see the notes after them.", "structure": {"cell": {"a": 9.792, "c": 24.287}, "sites": [["K", "9d", 0.5, 0, 0.5], ["Sr", "3a", 0, 0, 0], ["In", "9e", 0.5, 0, 0], ["I", "6c", 0, 0, 0.25], ["I", "18h", 0.1583, 0.8417, 0.0784]], "relaxed_in": "r²SCAN+rVV10", "starting_structure": "a calculated one from the Alexandria database"}, "values": {"sites": {"K": {"Vzz_1e21_V_per_m2": 0.3, "asymmetry": 0.7, "isotope": "39K", "quadrupole_coupling_size_MHz": 0.443, "highest_NQR_line_MHz": 0.239}, "Sr": {"Vzz_1e21_V_per_m2": 0.013, "asymmetry": 0.0, "isotope": "87Sr", "quadrupole_coupling_size_MHz": 0.094, "highest_NQR_line_MHz": 0.016}, "In": {"Vzz_1e21_V_per_m2": -0.69, "asymmetry": 0.95, "isotope": "115In", "quadrupole_coupling_size_MHz": 12.8, "highest_NQR_line_MHz": 1.97}, "I1": {"Vzz_1e21_V_per_m2": 1.37, "asymmetry": 0.0, "Vzz_axis": "along c", "isotope": "127I", "quadrupole_coupling_size_MHz": 22.8, "highest_NQR_line_MHz": 6.83}, "I2": {"Vzz_1e21_V_per_m2": -2.83, "asymmetry": 0.45, "Vzz_axis": "towards a neighbouring Sr", "isotope": "127I", "quadrupole_coupling_size_MHz": 47.1, "highest_NQR_line_MHz": 13.6}}}, "ground_state": {"method": "r²SCAN+rVV10", "program": "dft", "energy_above_hull_meV_per_atom": 45, "magnetic_order": "none"}, "notes_on_the_results": {"notes": ["By Löwdin's projections, I1's p orbital along the axis of Vzz holds 1.82 electrons, and the two across it 1.83 each on average; I2's p orbital along the axis of Vzz holds 1.85 electrons, and the two across it 1.80 each on average. These counts move charge from anions to cations, so they compare only between sites with like neighbours, and to about 0.03 electron. In our tests an imbalance of under 0.2 electron followed the gradient poorly.", "Where the asymmetry is near 1, Vzz's sign and axis say little."]}, "run_times": {"this_property": ["r²SCAN+rVV10 single point with electric field gradients (15 atoms, 4×4×4 k-mesh): 63 s on 4 vCPUs (Intel Xeon).", "r²SCAN+rVV10 single point (15 atoms, 4×4×4 k-mesh): 81 s on 4 vCPUs (Intel Xeon).", "Together these used 9.6 vCPU-minutes."]}}